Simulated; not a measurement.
{"formula": "Ga2Sn2S5", "space_group": "Pna2_1", "property": "the gap and the moments in HISS, a hybrid with two range separations", "method": {"name": "a middle-range hybrid, starting from the crystal as relaxed in r²SCAN", "program": "dft", "run_in": "HISS", "in_general": "HISS has exact exchange only at middle range (Lucero et al., 2012). Spin–orbit coupling and zero-point motion are left out. Allowing for those, in our tests it usually beat HSE06 in main-group semiconductors above 1.5 eV (tetrahedral ones mostly within 0.3), copper and silver halides, and wide-gap ionic crystals, though there it stays too narrow. Narrower gaps were too wide, and transition-metal oxides' by up to 3 eV. The DFT code gives the levels and the moments, and our own scripts find the band edges among them.", "caveats": ["The authors of HISS fitted its three parameters partly to the band gaps of a small set of solids, and this crystal may have been among them."]}, "notes": ["The DFT code calculated the crystal as relaxed in r²SCAN, with no atom moved, in HISS, which has exact exchange only at middle range, on PBE: at most 36%, where two electrons are 0.8 Å apart, and none where they meet or are far apart."], "values": {"band_gap_by_HISS_in_eV": 2.57, "excess_of_the_least_direct_gap_over_the_band_gap_by_HISS_in_eV": 0.07}, "structure": {"cell": {"a": 12.554, "b": 6.328, "c": 10.973}, "sites": [["Ga", "4a", 0.1815, 0.1546, 0], ["Ga", "4a", 0.2307, 0.6471, 0.1663], ["Sn", "4a", 0.0215, 0.4469, 0.5256], ["Sn", "4a", 0.0377, 0.0496, 0.297], ["S", "4a", 0.0059, 0.1438, 0.0588], ["S", "4a", 0.0597, 0.6469, 0.2416], ["S", "4a", 0.1736, 0.9802, 0.8157], ["S", "4a", 0.2131, 0.4904, 0.6424], ["S", "4a", 0.228, 0.4956, 0.9799]], "relaxed_in": "r²SCAN", "starting_structure": "a measured one from the Crystallography Open Database"}, "notes_on_the_results": {"notes": ["Band gap (HISS): 2.57 eV, indirect, from a point near k = (0, 0.16, 0) to a point near k = (0.36, 0.32, 0.02). At their nearest, the two edges' k-points lie 0.24 Å⁻¹ apart. The least direct gap is 2.64 eV, at a point near k = (0, 0.27, 0). r²SCAN's own gap is 1.98 eV, and its least direct gap is 2.06 eV. Here k is in the reciprocal axes of the conventional cell."]}, "run_times": {"this_calculation": ["HISS single point with band energies (36 atoms, 8 k-points, bands at 7 k-points): 7.4 min on 32 vCPUs (AMD EPYC)."]}}